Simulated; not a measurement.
{"material": "amorphous Al₅₂Si₄₈ oxide", "nominal_atomic_percent": {"Al": 18.98, "O": 63.5, "Si": 17.52}, "how_its_cells_were_made": "The learned potential PET-MAD-S 1.6 cooled 6 melts of about 100 atoms (starting temperature 3800 to 4300 K) at 84 to 94 K/ps, with its pressure corrected to DFT's, to 45% of their starting temperature, and then to 300 K in a few ps. VASP, in r²SCAN+rVV10 without spin, then relaxed each glass's atoms and volume at 0 K. Springs kept the hot anions from pairing. So fast a quench leaves more disorder than a real glass has, and the composition may really crystallise or unmix.", "cells": 6, "density": {"method": "The volume that VASP's r²SCAN+rVV10 gave after the learned potential's quench.", "known_error": "It was 4% from the measured density (root mean square) in 45 oxide glasses and dense films.", "g_per_cm3": 2.64}, "thermal_conductivity": {"method": "Calculated by the harmonic theory of Allen and Feldman, in r²SCAN+rVV10 without spin, by our plane-wave PAW DFT code. That relaxed each cell's atoms again at its volume, to 0.003 eV/Å, and found its force constants by perturbation theory, at 500 eV and Γ. They were interpolated to 4×4×4 wavevectors, with the long-ranged forces of the Born charges. A mode's diffusivity sums its couplings to the others by the heat flux, and we gave that sum's delta function a Gaussian's standard deviation of 1.4 to 1.6 meV, which is four spacings of the lower half of the modes. The modes have Bose–Einstein statistics, and the structure is frozen at every temperature. Anharmonicity, the long free paths of sound waves, any electrons' heat and a film's interfaces are left out.", "known_error": "It usually reads low, and it failed its check on films. For about 55 bulk oxide glasses at room temperature, it gave a median 0.8 of the measured value, and 0.65 to 1.1 for eight in ten. About a quarter of those were measured as diffusivities, which we multiplied by our own heat capacities. For 19 oxide and nitride films the median was 0.8 too, but that range was 0.5 to 1.6, and it predicted the changes between one laboratory's films no better than assuming none. In–Zn and In–Ga–Zn oxides read 0.45 to 0.75, and no oxide of Hf or Zr could be checked. Other temperatures are nearly unchecked, and the cold values can be much lower still, as Si₃N₄'s was at 100 K.", "numerical_tests": "In tests on three to fourteen oxide cells each, other k-points, a higher cutoff or HSE06 moved the value at 300 K by under 2%. Twice the atoms moved Al₂O₃'s by 2%, and SiO₂'s by −1 ± 8%. VASP's force constants, with our own sum, agreed within 3% in two cells.", "at_300_k_w_per_m_k": 1.05, "its_standard_error_over_the_cells": 0.03, "by_cell_at_300_k_w_per_m_k": {"1": 1.17, "2": 1.06, "3": 1.1, "4": 0.957, "5": 1.04, "6": 0.981}, "thermal_diffusivity_at_300_k_mm2_per_s": 0.522, "by_temperature_w_per_m_k": {"100 K": 0.47, "150 K": 0.688, "200 K": 0.847, "250 K": 0.964, "300 K": 1.05, "400 K": 1.17, "500 K": 1.24, "600 K": 1.28}}, "minimum_thermal_conductivity": {"method": "Cahill and Pohl's formula, for comparison, with the speeds of sound from Voigt's averages of VASP's r²SCAN+rVV10 elastic constants. For those a learned potential proposed how the ions follow a strain.", "known_error": "For about 75 oxides and nitrides, the value at 300 K was a median 1.0 times the measured one, and 0.7 to 1.6 for eight in ten. Such cells' Young's moduli average about a fifth under the measured ones, so the speeds are probably a tenth low.", "longitudinal_and_transverse_speeds_km_per_s": [6.55, 3.76], "at_300_k_w_per_m_k": 1.2, "at_high_temperature_w_per_m_k": 1.4}, "thermodynamics": {"method": "Our harmonic sums over the same r²SCAN+rVV10 modes of our DFT code, at constant volume.", "known_error": "They weren't checked against measurements. They leave out anharmonicity, expansion, the glass transition and the configurational entropy.", "heat_capacity_j_per_g_k": {"100 K": 0.251, "150 K": 0.413, "200 K": 0.552, "250 K": 0.667, "300 K": 0.762, "400 K": 0.901, "500 K": 0.992, "600 K": 1.05}, "vibrational_entropy_at_300_k_j_per_k_and_mole_of_atoms": 13.8, "zero_point_energy_mev_per_atom": 97.9}, "vibrations": {"method": "Our sums over the same harmonic r²SCAN+rVV10 modes and Allen–Feldman diffusivities of our DFT code, with the cells pooled. A participation ratio is 1 where all atoms share a mode's energy equally.", "known_error": "They weren't checked against measurements. In four cells of various glasses, VASP's wavenumbers agreed within about 5 cm⁻¹ (root mean square). So small a cell describes the lowest band poorly, and overstates a localised mode's participation ratio.", "columns": ["per cent of the modes", "their mean diffusivity in mm²/s", "per cent of the conductivity at 300 K", "their mean participation ratio at Γ", "per cent of the infrared intensity at Γ, by the Born charges of every cell"], "by_wavenumber_per_cm": {"0 to 100": [4.3, 0.991, 13.1, 0.4, 0.2], "100 to 200": [11.8, 0.721, 25.2, 0.49, 1.1], "200 to 300": [13.3, 0.61, 22.4, 0.47, 2.8], "300 to 400": [13.6, 0.492, 16.7, 0.49, 6.6], "400 to 500": [10.9, 0.372, 8.8, 0.46, 9.1], "500 to 600": [8.8, 0.33, 5.2, 0.37, 8.0], "600 to 700": [8.0, 0.327, 3.8, 0.34, 10.3], "700 to 800": [7.8, 0.267, 2.5, 0.3, 10.9], "800 to 900": [5.6, 0.193, 1.0, 0.18, 11.0], "900 to 1000": [3.7, 0.108, 0.3, 0.08, 8.2], "1000 to 1100": [6.1, 0.165, 0.5, 0.13, 18.2], "1100 to 1200": [5.1, 0.248, 0.5, 0.14, 11.6], "1200 to 1300": [0.9, 0.237, 0.1, 0.06, 2.1]}}, "dielectric_response": {"method": "Perturbation theory in r²SCAN+rVV10 by our DFT code, on a shifted 2×2×2 mesh, with the ions' part from the harmonic modes at Γ. One soft mode can dominate that part in a cell, so these are medians over every cell.", "known_error": "These weren't themselves checked against measurements. In 356 oxide cells both constants were a median 2% above those of a method in VASP, whose static constant erred by about 25% against measured oxides. That one was 1.6 to 1.8 times too high for five of nine films with much La or Zr, and only 0.4 to 0.6 of the four highest measured constants, those of Nb₂O₅, SrTa₂O₆, LaLuO₃ and a bismuth borate.", "electronic_dielectric_constant": 2.44, "static_dielectric_constant": 5.97, "mean_born_charges_e": {"Al": 2.71, "O": -1.69, "Si": 3.19}}, "run_times": ["r²SCAN+rVV10 relaxation, perturbation theory with a field and Allen–Feldman sums in our DFT code, 6 runs (96 to 104 atoms): 239 to 465 s each on 16 vCPUs (AMD EPYC)."]}